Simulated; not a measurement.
{"formula": "Cs2LiPS4", "space_group": "P-1", "property": "relaxed structure and formation energy", "method": {"name": "r²SCAN+rVV10", "program": "dft"}, "notes": ["A learned potential took the relaxation's first steps, and DFT finished it. No distortion of lower symmetry was looked for, except any that an order of spins or orbitals brings, so the crystal may be unstable against one.", "The hull is built from a list of measured and predicted phases of these elements, in the same method. Most of those were relaxed by a learned potential and then loosely by DFT, which in a few left the potential's cell as it was.", "A label such as Cs1 counts that element's sites, in the structure's order.", "The formation energy is relative to bcc Cs, bcc Li, black P (measured enthalpies usually start from red P or else from white P, which lies higher) and orthorhombic S₈.", "The gap in r²SCAN+rVV10 is typically 20 to 30% too narrow, by our tests."], "values": {"formation_energy_eV_per_atom": -1.206, "energy_above_hull_meV_per_atom": 14, "cohesive_energy_eV_per_atom": 3.58, "band_gap_eV": 3.26, "gap_is_direct": true, "least_direct_gap_eV": 3.26, "density_g_per_cm3": 3.23, "volume_Å3_per_atom": 27.77, "magnetic_order": "none", "dimensions_of_bonding": 3, "is_polar": false, "nearest_neighbours_Å": {"P–S": 2.04, "Li–S": 2.41, "Cs–S": 3.39}, "neighbours": {"Cs1": "8 S at 3.39 to 3.94 Å", "Cs2": "9 S at 3.47 to 4.07 Å, 1 Li at 3.75 Å and 2 Cs at 4.08 and 4.14 Å [1 more S at 4.61 Å]", "Li": "4 S at 2.41 to 2.49 Å [LiS₄, with angles of 87 to 129°]", "P": "4 S (1 at 2.04, 2 at 2.05 and 1 at 2.07 Å)", "S1": "1 P at 2.07 Å, 2 Li at 2.44 and 2.49 Å and 3 Cs (1 at 3.46, 1 at 3.55 and 1 at 3.71 Å)", "S2 and S4": "1 P at 2.05 Å, 1 Li at 2.41 to 2.42 Å and 4 Cs at 3.39 to 3.81 Å", "S3": "1 P at 2.04 Å and 6 Cs at 3.55 to 4.07 Å"}, "shortest_distances_of_other_pairs_Å": {"Li–Li": 3.12, "Cs–P": 4.1}, "lowest_mixture_of_other_formulas": [{"formula": "Cs3PS4", "space_group": "Pnma", "share_of_atoms": 0.667, "formation_energy_eV_per_atom": -1.246, "structure_is_from": "OQMD"}, {"formula": "Li3PS4", "space_group": "Pmn2_1", "share_of_atoms": 0.333, "formation_energy_eV_per_atom": -1.076, "structure_is_from": "OQMD"}], "energy_above_that_mixture_meV_per_atom": -17}, "structure": {"cell": {"a": 6.567, "b": 7.124, "c": 10.581, "alpha": 73.92, "beta": 76.12, "gamma": 71.34}, "sites": [["Cs", "2i", 0.2125, 0.2554, 0.09], ["Cs", "2i", 0.2759, 0.0003, 0.697], ["Li", "2i", 0.1612, 0.5618, 0.5574], ["P", "2i", 0.351, 0.6326, 0.272], ["S", "2i", 0.2402, 0.3823, 0.3776], ["S", "2i", 0.2406, 0.8464, 0.3868], ["S", "2i", 0.2419, 0.7478, 0.094], ["S", "2i", 0.3142, 0.4581, 0.7593]], "relaxed_in": "r²SCAN+rVV10", "before_relaxation": {"source": "a guess, made by putting other elements into another crystal's structure, and relaxing or resizing it with learned potentials", "space_group": "P-1", "cell": {"a": 6.654, "b": 7.208, "c": 10.852, "alpha": 73.41, "beta": 75, "gamma": 71.24}, "sites": [["Cs", "2i", 0.2226, 0.2611, 0.0917], ["Cs", "2i", 0.2697, 0.0028, 0.6918], ["Li", "2i", 0.1585, 0.561, 0.5575], ["P", "2i", 0.359, 0.6325, 0.2751], ["S", "2i", 0.2455, 0.3842, 0.3782], ["S", "2i", 0.2468, 0.8432, 0.3881], ["S", "2i", 0.2521, 0.7481, 0.1017], ["S", "2i", 0.3083, 0.4556, 0.757]]}}, "notes_on_the_results": {"notes": ["Through its 4 S, Li shares edges with 1 Li and 1 P, and corners with 2 P. Through its 4 S, P shares an edge with 1 Li, and corners with 2 Li. That count leaves out Cs.", "The crystal lies 14 meV per atom above another structure of this formula, one from our own calculations in space group C2/c. That structure has a formation energy of −1.220 eV per atom and 29.7 Å³ per atom, and is listed with 16 atoms in its primitive cell. On its own mesh of k-points, that structure's gap is 3.1 eV in r²SCAN+rVV10.", "No moments survive from a start with parallel spins.", "The band gap is direct, at Γ. The valence bands are as high at the zone-boundary point k = (0.5, 0.5, 0.5), to within 0.01 eV. Here k is in the reciprocal axes of the conventional cell."], "on_the_method": {"known_error": "On compounds with a large volume per atom in our tests, it missed measured formation enthalpies by 0.06 eV per atom and volumes by 1.7% on average. Its competing phases and elements may have used any of our builds. Put on one zero, their energies agreed within 0.13 meV per atom in nine of ten, but about one magnetic run in fifty ended in another state."}}, "run_times": {"relaxation_and_ground_state": ["The learned potential PET-MAD, first guess at the structure, which DFT may not use (16 atoms): 16 s on 4 vCPUs (AMD EPYC).", "r²SCAN+rVV10 single point, 2 runs (16 atoms): 12 s (90 k-points) and 33 s (24 k-points, spin-polarised) on 16 vCPUs (Intel Xeon).", "r²SCAN+rVV10 relaxation (16 atoms, 24 k-points, 6 steps): 11 s on 16 vCPUs (Intel Xeon).", "r²SCAN+rVV10 single point with band energies, 3 runs (16 atoms, 24 k-points): from 7 s (bands at 45 k-points) to 42 s (bands at 63 k-points) on 16 vCPUs (Intel Xeon), summing to 62 s.", "Together these used 33 vCPU-minutes."]}}